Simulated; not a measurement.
{"formula": "Cs2SnBr6", "space_group": "Fm-3m", "property": "spin–orbit splittings at the band edges", "method": {"name": "r²SCAN with spin–orbit coupling", "program": "dft", "known_error": "In our tests on 11 semiconductors with no atom heavier than tellurium, r²SCAN's split-off energies were typically 5% under the measured ones (in Carrier and Wei, arXiv:cond-mat/0403409), while its gaps are usually too narrow, and its spin splittings have had only one test against measurement (Sakano et al., arXiv:1205.3005)."}, "notes": ["The bands, and so the gap, were made self-consistent with spin–orbit coupling, with no atom moved.", "The crystal has an inversion, which with time reversal keeps every level twofold, so no band's spins are split.", "The remaining notes are on the crystal's structure and ground state.", "The gap of a halide in r²SCAN+rVV10 is typically 25 to 35% too narrow, by our tests."], "values": {"r²SCAN_gap_without_the_coupling_eV": 1.69, "r²SCAN_gap_with_the_coupling_eV": 1.6, "valence_top_at": "Γ", "conduction_bottom_at": "Γ", "valence_split_off_energy_eV": 0.31, "valence_spin_splitting_meV": 0, "valence_spin_splitting_coefficient_α_eV_Å": 0, "conduction_spin_splitting_meV": 0, "conduction_spin_splitting_coefficient_α_eV_Å": 0}, "structure": {"cell": {"a": 10.778}, "sites": [["Cs", "8c", 0.25, 0.25, 0.25], ["Sn", "4a", 0, 0, 0], ["Br", "24e", 0.2434, 0, 0]], "relaxed_in": "r²SCAN+rVV10", "starting_structure": "a calculated one from the Materials Project"}, "ground_state": {"method": "r²SCAN+rVV10", "program": "dft", "energy_above_hull_meV_per_atom": 0, "magnetic_order": "none"}, "notes_on_the_results": {"notes": ["Without the coupling, the valence edge at Γ is a threefold level. With it, the edge there is fourfold, counting spins, and a twofold level lies 314 meV lower, which is the split-off energy.", "Without the coupling, the conduction edge isn't a threefold level that lies clear of the other bands, so it gets no split-off energy."]}, "run_times": {"this_property": ["r²SCAN single point, 2 runs (9 atoms): 5 s (5×5×5 k-mesh) and 6 s (3×3×3 k-mesh) on 4 vCPUs (AMD EPYC).", "r²SCAN single point with band energies, 2 runs (9 atoms, 3×3×3 k-mesh): 4 s (bands at 2 k-points) and 7 s (bands at 20 k-points) on 4 vCPUs (AMD EPYC).", "r²SCAN+SOC single point with band energies (9 atoms, 3×3×3 k-mesh, with a search for the band edges over many further k-points): 8 s on 16 vCPUs (AMD EPYC).", "Together these used 3.6 vCPU-minutes."]}}